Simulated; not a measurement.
{"formula": "Fr2LiCr3F12", "space_group": "R-3m", "property": "magnetic ground state among collinear orders", "method": {"name": "r²SCAN+U (U = 1 eV on Cr)", "program": "dft", "known_error": "On oxides and halides with a U in our tests, it told rightly whether a magnet has a net moment or is an antiferromagnet in 158 of 184, missed measured ordered moments by 0.3 μB on average, and gave an order to 10 of 11 that really have none."}, "notes": ["The moments are spins alone, and a site's is that within a sphere whose radius is about 0.4 of its atom's shortest bond.", "The values with spin–orbit coupling rest on a further run, with no atom moved and the spins started along c. All the others leave it out.", "Nearly all the compounds of Fr from which the hull is built are copies of like elements' compounds, so a missing competing phase is likelier than usual.", "In our tests on five chlorides and bromides, the gap in r²SCAN with a U was up to 1.5 eV too narrow. We have tested no fluoride, whose gap may be several eV too narrow."], "caution": "Some of these results are doubtful; see the notes after them.", "structure": {"cell": {"a": 7.258, "c": 17.973}, "sites": [["Fr", "6c", 0, 0, 0.37], ["Li", "3a", 0, 0, 0], ["Cr", "9d", 0.5, 0, 0.5], ["F", "18h", 0.1282, 0.8718, 0.1866], ["F", "18h", 0.1333, 0.8667, 0.9347]], "relaxed_in": "r²SCAN+U (U = 1 eV on Cr)", "starting_structure": "a guess, made by putting other elements into another crystal's structure, with its cell estimated from like compounds, by learned potentials and a fit to DFT's volumes"}, "values": {"magnetic_order": "ferromagnetic", "kind_of_order_is_decided_in_this_method": false, "net_moment_μB_per_formula_unit": 9.0, "magnetisation_T": 0.38, "site_moments_μB": {"Cr": 2.37}, "with_spin_orbit": {"sizes_of_spin_moments_μB": {"Cr": 2.37}, "net_spin_moment_μB_per_formula_unit": 9.0}, "without_it_on_the_same_k_points": {"sizes_of_spin_moments_μB": {"Cr": 2.37}, "net_spin_moment_μB_per_formula_unit": 9.0}, "list_of_orders": [{"order": "parallel spins", "energy_meV_per_magnetic_atom": 0}, {"order": "spins opposed in 2/3 of the Cr–Cr pairs at 3.63 Å, 2/3 at 6.29 Å and 2/3 at 6.35 Å", "energy_meV_per_magnetic_atom": 0.0}, {"order": "spins opposed in 2/3 of the Cr–Cr pairs at 3.63 Å, 2/3 at 6.29 Å and 1/3 at 6.35 Å", "energy_meV_per_magnetic_atom": 0.0}, {"order": "spins opposed in none of the Cr–Cr pairs at 3.63 Å, none at 6.29 Å and all at 6.35 Å", "energy_meV_per_magnetic_atom": 0.1}]}, "ground_state": {"method": "r²SCAN+U", "program": "dft", "energy_above_hull_meV_per_atom": 0}, "notes_on_the_results": {"notes": ["By their coarse meshes of k-points, the list's energies can be several meV off.", "The lowest orders that were compared lie within 1 meV per magnetic atom of each other, so in this method the crystal would order only below about 10 K, if at all, unless other pairs of spins couple more strongly.", "The magnetic order is undecided, since the lowest states are too close to rank with confidence. One of them has a net moment of 3.0 μB per formula unit, and the values are for another.", "This is the lowest state found from eight collinear starts. The list's distances and energies, per Cr, are from rougher runs with fewer k-points, on the structure relaxed from parallel spins. With the full k-points, and relaxed only where that promised a gain, the best other state lies within 0.1 meV per Cr of it. In the rougher runs, an opposed order at +0.2 meV per Cr has a gap in r²SCAN+U that is 0.18 eV wider than parallel spins'. The list leaves out further states, from +0.1 up."]}}